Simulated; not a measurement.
{"pair": "Y–Hg", "atomic_numbers": [39, 80], "series": ["Short-range repulsion between Y and another atom", "Short-range repulsion between Hg and another atom"], "about": "The energy of two neutral atoms as they're pushed together, over that of the separate atoms in the same method. It sets how an ion scatters and slows in plasma etching, sputtering and implantation. Each value is that of the lowest electronic state found with the nuclei at rest. A real collision can be too fast to stay in that state, and can eject electrons, and in a solid the neighbours change the last few eV.", "method": "All-electron calculations in PySCF, spin-unrestricted, with scalar relativity (spin-free X2C), Gaussian nuclei, density fitting and no spin–orbit coupling. The basis is Dyall's uncontracted all-electron triple-zeta one, to which we added even-tempered diffuse functions, and d and f functions in its gaps. It has no counterpoise correction. Of the functionals, r²SCAN is the main one, and only ωB97M-V has a term for dispersion.", "search": "At each distance r²SCAN searched the spins and the numbers of filled σ, π, δ and φ orbitals, in the like double-zeta basis, with real orbitals and the symmetry C2v. It moved one electron at a time, tried the neighbouring distances' configurations and orbitals, and tried opposite spins on the two atoms. The other methods ranked up to twelve of its configurations within 2 eV of its lowest, in that basis. Its own lowest few and each of theirs were then run in the triple-zeta basis, where each method gives its lowest. They all start from r²SCAN's orbitals, so they can miss a state that it puts higher or lacks, as where Hartree–Fock would part the two spins further, or slide into another of the same symmetry. No solution's stability was tested, so one may be a saddle point, and too high. For each free atom, up to eight within 2 eV were run in every method. A d-block atom was also run from every high-spin filling of its s and d orbitals, and of their hybrids. Under about 100 eV, Hartree–Fock then made a like search of its own for the pair, and gives the lower of its two results. MP2 and CCSD(T) weren't run on that search's states.", "correlated_methods": "CCSD(T) is unrestricted MP2 in the triple-zeta basis, plus the difference between CCSD(T) and MP2 in the double-zeta one, without its highest empty orbitals. For the pair it's the lowest over the configurations that are lowest in r²SCAN, ωB97M-V or MP2. A run with an amplitude over 0.6 has broken down, and isn't counted, for the pair or for an atom. CCSD(T) also needs the same Hartree–Fock determinant in both bases. So under 100 eV it isn't given where a jump in the difference between their MP2 correlation energies suggests otherwise, as at about 0.2% of points. MP2 and CCSD(T) correlate the outer 21 of the 119 electrons, and are given only at distances where a gap still lies between those and the rest. In MP2 tests of four heavy pairs that freeze shallow shells, that raised the repulsion by up to 4% at 20 to 110 eV, and by up to 16% at a few eV.", "formulas": "ZBL, Kr–C and Molière aren't calculations of this pair. They're the general screened Coulomb formulas that simulators of sputtering and implantation use, with the last two on Firsov's screening length, as in SDTrimSP's manual (Mutzke et al., report IPP 2019-02).", "numerical_checks": "A sample of 89 pairs was searched again, about twice as widely. Atoms with open d shells are the hardest to search, and there is one such atom in 39 of those pairs, and two in 14. Of the sample's 1845 distances, the second search was over 0.05 eV lower at 5 (at worst by 0.08 eV, for Mg–La at 2.2 Å, or 4% of its energy of 2.11 eV), and the first at 4 (at worst by 0.12 eV, for Br–Zr at 2 Å, or 7.1% of its energy of -1.67 eV). At 24 test geometries of 12 pairs, a much finer grid, exact integrals on the same density, and dropping fewer nearly dependent functions each moved r²SCAN's repulsion by at most 0.004 eV, and at most 0.7%.", "lab_check": "This sort of pair hasn't been checked against measurements, which we have only for pairs of noble gases. Pairs of noble gases missed our check against 26 curves of 14 pairs, which were fitted to the scattering of fast beams between 1954 and 1974, and mostly come from one review (Leonas, Sov. Phys. Usp. 15, 266 (1973)). At the middles of those curves, from 0.4 to 78 eV, r²SCAN's closest approach is off by a mean 5.4% (the mark was 5%, the signed mean is +3.7% and the worst 13%), CCSD(T)'s by 5.4% and the ZBL formula's by 9.7%. In its changes between pairs, of a mean 0.61 Å, r²SCAN is off by 21% (the mark was a third), with the right sign in 219 of the 222 over 0.1 Å.", "doubts": ["Some of these results are doubtful; see the notes after them."], "free_atoms_in_r²SCAN": {"Y": {"spin": 1, "highest_filled_level_eV": -3.2}, "Hg": {"spin": 0, "highest_filled_level_eV": -7.01}}, "energies_eV": [{"distance_Å": 0.35, "r²SCAN": 10539.2, "LDA": 10514.0, "PBE0": 10533.5, "ωB97M-V": 10539.1, "Hartree–Fock": 10556.2, "MP2": 10551.1, "CCSD(T)": 10552.3, "ZBL": 11379.9, "Kr–C": 10151.7, "Molière": 11653.1}, {"distance_Å": 0.4, "r²SCAN": 7264.3, "LDA": 7243.0, "PBE0": 7259.4, "ωB97M-V": 7264.2, "Hartree–Fock": 7277.0, "MP2": 7274.9, "CCSD(T)": 7275.8, "ZBL": 7816.0, "Kr–C": 6899.8, "Molière": 8286.0}, {"distance_Å": 0.45, "r²SCAN": 5093.8, "LDA": 5077.0, "PBE0": 5089.8, "ωB97M-V": 5093.9, "Hartree–Fock": 5103.1, "ZBL": 5521.0, "Kr–C": 4817.9, "Molière": 6014.7}, {"distance_Å": 0.5, "r²SCAN": 3623.3, "LDA": 3610.0, "PBE0": 3620.1, "ωB97M-V": 3623.3, "Hartree–Fock": 3628.8, "ZBL": 3989.3, "Kr–C": 3440.1, "Molière": 4432.7}, {"distance_Å": 0.6, "r²SCAN": 1973.1, "LDA": 1963.6, "PBE0": 1971.3, "ωB97M-V": 1973.5, "Hartree–Fock": 1978.2, "ZBL": 2195.5, "Kr–C": 1849.2, "Molière": 2486.7}, {"distance_Å": 0.7, "r²SCAN": 1155.9, "LDA": 1148.4, "PBE0": 1154.6, "ωB97M-V": 1156.2, "Hartree–Fock": 1161.0, "ZBL": 1273.8, "Kr–C": 1048.3, "Molière": 1437.9}, {"distance_Å": 0.8, "r²SCAN": 696.4, "LDA": 690.4, "PBE0": 695.5, "ωB97M-V": 696.7, "Hartree–Fock": 700.8, "ZBL": 768.7, "Kr–C": 617.2, "Molière": 849.2}, {"distance_Å": 0.9, "r²SCAN": 425.6, "LDA": 421.1, "PBE0": 425.0, "ωB97M-V": 426.0, "Hartree–Fock": 429.1, "ZBL": 478.7, "Kr–C": 373.4, "Molière": 509.7}, {"distance_Å": 1.0, "r²SCAN": 266.2, "LDA": 262.7, "PBE0": 265.8, "ωB97M-V": 266.5, "Hartree–Fock": 268.9, "ZBL": 306.1, "Kr–C": 230.5, "Molière": 309.7}, {"distance_Å": 1.1, "r²SCAN": 170.8, "LDA": 168.0, "PBE0": 170.5, "ωB97M-V": 171.1, "Hartree–Fock": 173.1, "MP2": 171.4, "CCSD(T)": 172.2, "ZBL": 200.3, "Kr–C": 144.4, "Molière": 190.1}, {"distance_Å": 1.2, "r²SCAN": 111.9, "LDA": 109.6, "PBE0": 111.8, "ωB97M-V": 112.4, "Hartree–Fock": 114.1, "MP2": 112.4, "CCSD(T)": 113.3, "ZBL": 133.8, "Kr–C": 91.52, "Molière": 117.7}, {"distance_Å": 1.3, "r²SCAN": 74.51, "LDA": 72.52, "PBE0": 74.49, "ωB97M-V": 75.05, "Hartree–Fock": 76.7, "MP2": 74.98, "CCSD(T)": 75.81, "ZBL": 91.11, "Kr–C": 58.52, "Molière": 73.34}, {"distance_Å": 1.4, "r²SCAN": 50.26, "LDA": 48.5, "PBE0": 50.32, "ωB97M-V": 50.84, "Hartree–Fock": 52.48, "MP2": 50.66, "CCSD(T)": 51.5, "ZBL": 63.1, "Kr–C": 37.68, "Molière": 45.98}, {"distance_Å": 1.5, "r²SCAN": 34.25, "LDA": 32.7, "PBE0": 34.4, "ωB97M-V": 34.88, "Hartree–Fock": 36.51, "MP2": 34.61, "CCSD(T)": 35.44, "ZBL": 44.39, "Kr–C": 24.41, "Molière": 28.98}, {"distance_Å": 1.6, "r²SCAN": 23.54, "LDA": 22.15, "PBE0": 23.74, "ωB97M-V": 24.2, "Hartree–Fock": 25.78, "MP2": 23.86, "CCSD(T)": 24.67, "ZBL": 31.66, "Kr–C": 15.89, "Molière": 18.34}, {"distance_Å": 1.8, "r²SCAN": 11.23, "LDA": 10.13, "PBE0": 11.49, "ωB97M-V": 11.93, "Hartree–Fock": 13.3, "MP2": 11.57, "CCSD(T)": 12.26, "ZBL": 16.7, "Kr–C": 6.816, "Molière": 7.433}, {"distance_Å": 2.0, "r²SCAN": 5.251, "LDA": 4.416, "PBE0": 5.529, "ωB97M-V": 5.973, "Hartree–Fock": 7.04, "MP2": 5.656, "CCSD(T)": 6.205, "ZBL": 9.152, "Kr–C": 2.961, "Molière": 3.05}, {"distance_Å": 2.2, "r²SCAN": 2.292, "LDA": 1.683, "PBE0": 2.571, "ωB97M-V": 2.87, "Hartree–Fock": 3.785, "MP2": 2.757, "CCSD(T)": 2.927, "ZBL": 5.165, "Kr–C": 1.3, "Molière": 1.264}, {"distance_Å": 2.4, "r²SCAN": 0.862, "LDA": 0.352, "PBE0": 1.136, "ωB97M-V": 1.256, "Hartree–Fock": 2.098, "MP2": 1.192, "CCSD(T)": 1.289, "ZBL": 2.98, "Kr–C": 0.575, "Molière": 0.528}, {"distance_Å": 2.6, "r²SCAN": 0.177, "LDA": -0.285, "PBE0": 0.347, "ωB97M-V": 0.462, "Hartree–Fock": 1.222, "MP2": 0.507, "CCSD(T)": 0.476, "ZBL": 1.747, "Kr–C": 0.257, "Molière": 0.222}, {"distance_Å": 2.8, "r²SCAN": -0.165, "LDA": -0.529, "PBE0": -0.019, "ωB97M-V": 0.091, "Hartree–Fock": 0.714, "MP2": -0.021, "CCSD(T)": 0.076, "ZBL": 1.037, "Kr–C": 0.115, "Molière": 0.094}, {"distance_Å": 3.0, "r²SCAN": -0.29, "LDA": -0.578, "PBE0": -0.169, "ωB97M-V": -0.07, "Hartree–Fock": 0.426, "MP2": -0.145, "CCSD(T)": -0.073, "ZBL": 0.621, "Kr–C": 0.052, "Molière": 0.04}], "closest_approach": {"about": "The turning point of a head-on collision with that energy in the centre-of-mass frame, by interpolating each method's energies.", "values": [{"energy_eV": 1, "distance_Å": {"r²SCAN": 2.373, "LDA": 2.285, "PBE0": 2.427, "ωB97M-V": 2.45, "Hartree–Fock": 2.674, "MP2": 2.445, "CCSD(T)": 2.456, "ZBL": 2.814, "Kr–C": 2.264, "Molière": 2.254}, "formulas'_errors_in_%_of_r²SCAN's_distance": {"ZBL": 18.6, "Kr–C": -4.6, "Molière": -5.0}, "of_the_methods_but_Hartree–Fock": {"spread_in_%_of_r²SCAN's_distance": 7.2, "against_ZBL": "all stop the atoms closer together"}}, {"energy_eV": 3, "distance_Å": {"r²SCAN": 2.137, "LDA": 2.086, "PBE0": 2.16, "ωB97M-V": 2.188, "Hartree–Fock": 2.277, "MP2": 2.178, "CCSD(T)": 2.194, "ZBL": 2.397, "Kr–C": 1.997, "Molière": 2.004}, "formulas'_errors_in_%_of_r²SCAN's_distance": {"ZBL": 12.2, "Kr–C": -6.6, "Molière": -6.3}, "of_the_methods_but_Hartree–Fock": {"spread_in_%_of_r²SCAN's_distance": 5.1, "against_ZBL": "all stop the atoms closer together"}}, {"energy_eV": 10, "distance_Å": {"r²SCAN": 1.831, "LDA": 1.803, "PBE0": 1.838, "ωB97M-V": 1.851, "Hartree–Fock": 1.889, "MP2": 1.841, "CCSD(T)": 1.86, "ZBL": 1.97, "Kr–C": 1.709, "Molière": 1.734}, "formulas'_errors_in_%_of_r²SCAN's_distance": {"ZBL": 7.6, "Kr–C": -6.7, "Molière": -5.3}, "of_the_methods_but_Hartree–Fock": {"spread_in_%_of_r²SCAN's_distance": 3.1, "against_ZBL": "all stop the atoms closer together"}}, {"energy_eV": 30, "distance_Å": {"r²SCAN": 1.535, "LDA": 1.522, "PBE0": 1.537, "ωB97M-V": 1.541, "Hartree–Fock": 1.556, "MP2": 1.538, "CCSD(T)": 1.546, "ZBL": 1.616, "Kr–C": 1.452, "Molière": 1.492}, "formulas'_errors_in_%_of_r²SCAN's_distance": {"ZBL": 5.3, "Kr–C": -5.4, "Molière": -2.8}, "of_the_methods_but_Hartree–Fock": {"spread_in_%_of_r²SCAN's_distance": 1.5, "against_ZBL": "all stop the atoms closer together"}}, {"energy_eV": 100, "distance_Å": {"r²SCAN": 1.227, "LDA": 1.222, "PBE0": 1.227, "ωB97M-V": 1.229, "Hartree–Fock": 1.233, "MP2": 1.229, "CCSD(T)": 1.231, "ZBL": 1.275, "Kr–C": 1.18, "Molière": 1.234}, "formulas'_errors_in_%_of_r²SCAN's_distance": {"ZBL": 3.9, "Kr–C": -3.8, "Molière": 0.6}, "of_the_methods_but_Hartree–Fock": {"spread_in_%_of_r²SCAN's_distance": 0.7, "against_ZBL": "all stop the atoms closer together"}}, {"energy_eV": 300, "distance_Å": {"r²SCAN": 0.974, "LDA": 0.971, "PBE0": 0.974, "ωB97M-V": 0.974, "Hartree–Fock": 0.976, "ZBL": 1.005, "Kr–C": 0.945, "Molière": 1.006}, "formulas'_errors_in_%_of_r²SCAN's_distance": {"ZBL": 3.1, "Kr–C": -3.0, "Molière": 3.3}, "of_the_methods_but_Hartree–Fock": {"spread_in_%_of_r²SCAN's_distance": 0.3, "against_ZBL": "all stop the atoms closer together"}}, {"energy_eV": 1000, "distance_Å": {"r²SCAN": 0.728, "LDA": 0.727, "PBE0": 0.728, "ωB97M-V": 0.728, "Hartree–Fock": 0.729, "ZBL": 0.747, "Kr–C": 0.709, "Molière": 0.769}, "formulas'_errors_in_%_of_r²SCAN's_distance": {"ZBL": 2.6, "Kr–C": -2.7, "Molière": 5.6}, "of_the_methods_but_Hartree–Fock": {"spread_in_%_of_r²SCAN's_distance": 0.2, "against_ZBL": "all stop the atoms closer together"}}, {"energy_eV": 3000, "distance_Å": {"r²SCAN": 0.53, "LDA": 0.529, "PBE0": 0.529, "ωB97M-V": 0.53, "Hartree–Fock": 0.53, "ZBL": 0.546, "Kr–C": 0.521, "Molière": 0.567}, "formulas'_errors_in_%_of_r²SCAN's_distance": {"ZBL": 3.2, "Kr–C": -1.6, "Molière": 7.1}, "of_the_methods_but_Hartree–Fock": {"spread_in_%_of_r²SCAN's_distance": 0.1, "against_ZBL": "all stop the atoms closer together"}}]}, "momentum_transfer_cross_section": {"about": "The classical scattering integral of 1 − cos θ over the impact area, at that energy in the centre-of-mass frame, by our own quadrature. A calculated curve counts only where it's positive, so the pair's attraction is left out. The nuclear stopping is the energy that the moving atom loses to one at rest, integrated over the impact area, and so is that area times half its loss in a head-on collision. It's for the elements' mean masses, and leaves out electronic stopping.", "values": [{"energy_eV": 100, "area_Å²": {"r²SCAN": 5.43, "LDA": 5.37, "PBE0": 5.42, "ωB97M-V": 5.44, "Hartree–Fock": 5.48, "MP2": 5.43, "CCSD(T)": 5.46, "ZBL": 5.88, "Kr–C": 4.96, "Molière": 5.35}, "formulas'_errors_in_%_of_r²SCAN's_area": {"ZBL": 8.3, "Kr–C": -8.7, "Molière": -1.4}, "nuclear_stopping": {"Y on Hg": {"energy_in_the_laboratory_eV": 144, "eV_Å²": {"r²SCAN": 333.0, "ZBL": 361.0}}, "Hg on Y": {"energy_in_the_laboratory_eV": 326, "eV_Å²": {"r²SCAN": 752.0, "ZBL": 814.0}}}}, {"energy_eV": 300, "area_Å²": {"r²SCAN": 3.48, "LDA": 3.46, "PBE0": 3.47, "ωB97M-V": 3.48, "Hartree–Fock": 3.49, "ZBL": 3.71, "Kr–C": 3.26, "Molière": 3.64}, "formulas'_errors_in_%_of_r²SCAN's_area": {"ZBL": 6.7, "Kr–C": -6.3, "Molière": 4.8}, "nuclear_stopping": {"Y on Hg": {"energy_in_the_laboratory_eV": 433, "eV_Å²": {"r²SCAN": 641.0, "ZBL": 684.0}}, "Hg on Y": {"energy_in_the_laboratory_eV": 977, "eV_Å²": {"r²SCAN": 1450.0, "ZBL": 1540.0}}}}, {"energy_eV": 1000, "area_Å²": {"r²SCAN": 2.01, "LDA": 2.0, "PBE0": 2.01, "ωB97M-V": 2.01, "Hartree–Fock": 2.01, "ZBL": 2.11, "Kr–C": 1.9, "Molière": 2.21}, "formulas'_errors_in_%_of_r²SCAN's_area": {"ZBL": 5.2, "Kr–C": -5.5, "Molière": 9.9}, "nuclear_stopping": {"Y on Hg": {"energy_in_the_laboratory_eV": 1443, "eV_Å²": {"r²SCAN": 1230.0, "ZBL": 1300.0}}, "Hg on Y": {"energy_in_the_laboratory_eV": 3256, "eV_Å²": {"r²SCAN": 2780.0, "ZBL": 2930.0}}}}, {"energy_eV": 3000, "area_Å²": {"r²SCAN": 1.11, "LDA": 1.1, "PBE0": 1.11, "ωB97M-V": 1.11, "Hartree–Fock": 1.11, "ZBL": 1.17, "Kr–C": 1.06, "Molière": 1.26}, "formulas'_errors_in_%_of_r²SCAN's_area": {"ZBL": 6.0, "Kr–C": -3.9, "Molière": 14.1}, "nuclear_stopping": {"Y on Hg": {"energy_in_the_laboratory_eV": 4330, "eV_Å²": {"r²SCAN": 2040.0, "ZBL": 2160.0}}, "Hg on Y": {"energy_in_the_laboratory_eV": 9769, "eV_Å²": {"r²SCAN": 4600.0, "ZBL": 4880.0}}}}]}, "electronic_states": {"about": "In r²SCAN. The screening is the energy as a share of the bare nuclei's repulsion. The spin is the excess of electrons with one spin over those with the other, or 2S. Where S² is well over S(S + 1), the determinant mixes several spin states, and its spin needn't be the true ground state's. Other methods' spins are given where their lowest configuration's differs. A dipole is positive if the second atom's end is. The next configuration's energy is over the lowest's, and is given only where one that was run lies within 1 eV. It has to differ in its numbers of σ, π, δ or φ electrons, or of doubly filled orbitals.", "values": [{"distance_Å": 0.35, "screening": 0.0821, "electrons": "40 σ, 48 π, 24 δ, 7 φ", "spin": 1, "S²": 0.75, "highest_filled_level_eV": -3.86, "dipole_D": -1.39, "starts_tried": 18}, {"distance_Å": 0.4, "screening": 0.0647, "electrons": "42 σ, 48 π, 23 δ, 6 φ", "spin": 3, "S²": 3.76, "highest_filled_level_eV": -1.77, "dipole_D": -4.31, "spin_in_other_methods": {"Hartree–Fock": 5, "MP2": 1, "CCSD(T)": 1}, "next_configuration_eV": 0.23, "starts_tried": 25}, {"distance_Å": 0.45, "screening": 0.051, "electrons": "42 σ, 50 π, 22 δ, 5 φ", "spin": 5, "S²": 8.76, "highest_filled_level_eV": -2.92, "dipole_D": -1.61, "next_configuration_eV": 0.81, "starts_tried": 26}, {"distance_Å": 0.5, "screening": 0.0403, "electrons": "43 σ, 50 π, 22 δ, 4 φ", "spin": 5, "S²": 8.75, "highest_filled_level_eV": -3.58, "dipole_D": -1.88, "starts_tried": 23}, {"distance_Å": 0.6, "screening": 0.0264, "electrons": "43 σ, 50 π, 22 δ, 4 φ", "spin": 5, "S²": 8.75, "highest_filled_level_eV": -2.72, "dipole_D": -2.5, "spin_in_other_methods": {"ωB97M-V": 3, "Hartree–Fock": 3}, "next_configuration_eV": 0.23, "starts_tried": 25}, {"distance_Å": 0.7, "screening": 0.018, "electrons": "44 σ, 50 π, 21 δ, 4 φ", "spin": 3, "S²": 3.76, "highest_filled_level_eV": -3.06, "dipole_D": -5.91, "spin_in_other_methods": {"LDA": 1, "PBE0": 1, "ωB97M-V": 1}, "next_configuration_eV": 0.08, "starts_tried": 20}, {"distance_Å": 0.8, "screening": 0.0124, "electrons": "44 σ, 51 π, 20 δ, 4 φ", "spin": 1, "S²": 0.77, "highest_filled_level_eV": -3.34, "dipole_D": -6.16, "spin_in_other_methods": {"Hartree–Fock": 3}, "next_configuration_eV": 0.3, "starts_tried": 19}, {"distance_Å": 0.9, "screening": 0.00853, "electrons": "44 σ, 51 π, 20 δ, 4 φ", "spin": 1, "S²": 0.76, "highest_filled_level_eV": -3.21, "dipole_D": -6.2, "spin_in_other_methods": {"Hartree–Fock": 3}, "next_configuration_eV": 0.29, "starts_tried": 17}, {"distance_Å": 1.0, "screening": 0.00592, "electrons": "44 σ, 51 π, 20 δ, 4 φ", "spin": 1, "S²": 0.76, "highest_filled_level_eV": -3.16, "dipole_D": -6.6, "spin_in_other_methods": {"Hartree–Fock": 3}, "next_configuration_eV": 0.19, "starts_tried": 17}, {"distance_Å": 1.1, "screening": 0.00418, "electrons": "44 σ, 51 π, 20 δ, 4 φ", "spin": 1, "S²": 0.76, "highest_filled_level_eV": -3.12, "dipole_D": -7.12, "spin_in_other_methods": {"Hartree–Fock": 3}, "next_configuration_eV": 0.06, "starts_tried": 19}, {"distance_Å": 1.2, "screening": 0.00299, "electrons": "45 σ, 50 π, 20 δ, 4 φ", "spin": 3, "S²": 3.76, "highest_filled_level_eV": -3.67, "dipole_D": -1.66, "next_configuration_eV": 0.07, "starts_tried": 18}, {"distance_Å": 1.3, "screening": 0.00216, "electrons": "45 σ, 50 π, 20 δ, 4 φ", "spin": 3, "S²": 3.76, "highest_filled_level_eV": -3.8, "dipole_D": -2.19, "next_configuration_eV": 0.1, "starts_tried": 20}, {"distance_Å": 1.4, "screening": 0.00157, "electrons": "45 σ, 50 π, 20 δ, 4 φ", "spin": 3, "S²": 3.76, "highest_filled_level_eV": -3.9, "dipole_D": -2.7, "next_configuration_eV": 0.19, "starts_tried": 21}, {"distance_Å": 1.5, "screening": 0.00114, "electrons": "45 σ, 50 π, 20 δ, 4 φ", "spin": 3, "S²": 3.76, "highest_filled_level_eV": -3.96, "dipole_D": -3.11, "next_configuration_eV": 0.31, "starts_tried": 20}, {"distance_Å": 1.6, "screening": 0.000838, "electrons": "45 σ, 50 π, 20 δ, 4 φ", "spin": 3, "S²": 3.76, "highest_filled_level_eV": -3.96, "dipole_D": -3.35, "next_configuration_eV": 0.46, "starts_tried": 20}, {"distance_Å": 1.8, "screening": 0.00045, "electrons": "45 σ, 50 π, 20 δ, 4 φ", "spin": 3, "S²": 3.76, "highest_filled_level_eV": -3.82, "dipole_D": -3.23, "next_configuration_eV": 0.56, "starts_tried": 21}, {"distance_Å": 2.0, "screening": 0.000234, "electrons": "45 σ, 50 π, 20 δ, 4 φ", "spin": 3, "S²": 3.76, "highest_filled_level_eV": -3.62, "dipole_D": -2.76, "next_configuration_eV": 0.47, "starts_tried": 21}, {"distance_Å": 2.2, "screening": 0.000112, "electrons": "45 σ, 50 π, 20 δ, 4 φ", "spin": 3, "S²": 3.76, "highest_filled_level_eV": -3.48, "dipole_D": -2.34, "spin_in_other_methods": {"ωB97M-V": 1, "CCSD(T)": 1}, "next_configuration_eV": 0.37, "starts_tried": 22}, {"distance_Å": 2.4, "screening": 4.61e-05, "electrons": "45 σ, 50 π, 20 δ, 4 φ", "spin": 3, "S²": 3.76, "highest_filled_level_eV": -3.35, "dipole_D": -2.08, "spin_in_other_methods": {"LDA": 1, "PBE0": 1, "ωB97M-V": 1, "MP2": 1, "CCSD(T)": 1}, "next_configuration_eV": 0.08, "starts_tried": 23}, {"distance_Å": 2.6, "screening": 1.03e-05, "electrons": "46 σ, 49 π, 20 δ, 4 φ", "spin": 1, "S²": 1.33, "highest_filled_level_eV": -3.6, "dipole_D": 0.01, "next_configuration_eV": 0.05, "starts_tried": 21}, {"distance_Å": 2.8, "screening": -1.03e-05, "electrons": "46 σ, 49 π, 20 δ, 4 φ", "spin": 1, "S²": 1.31, "highest_filled_level_eV": -3.52, "dipole_D": -0.05, "next_configuration_eV": 0.17, "starts_tried": 19}, {"distance_Å": 3.0, "screening": -1.94e-05, "electrons": "46 σ, 49 π, 20 δ, 4 φ", "spin": 1, "S²": 1.28, "highest_filled_level_eV": -3.44, "dipole_D": -0.12, "next_configuration_eV": 0.17, "starts_tried": 18}]}, "convergence_with_the_basis": [{"distance_Å": 0.5, "r²SCAN_eV": {"double_zeta": 3648.6, "triple_zeta": 3623.3, "quadruple_zeta": 3617.0}, "triple_over_quadruple_in_%": 0.2}, {"distance_Å": 1.0, "r²SCAN_eV": {"double_zeta": 268.9, "triple_zeta": 266.2, "quadruple_zeta": 264.9}, "triple_over_quadruple_in_%": 0.5}, {"distance_Å": 1.5, "r²SCAN_eV": {"double_zeta": 34.78, "triple_zeta": 34.25, "quadruple_zeta": 34.02}, "triple_over_quadruple_in_%": 0.7}, {"distance_Å": 2.2, "r²SCAN_eV": {"double_zeta": 2.351, "triple_zeta": 2.292, "quadruple_zeta": 2.279}, "triple_over_quadruple_in_%": 0.6}], "against_VASP": {"about": "How close VASP's PAW files can come. These are other runs than those above: r²SCAN without spin and with Fermi smearing of 0.3 eV, for the pair and its atoms, so that both codes treat spin and occupations alike. The values are free energies. VASP had its PBE-made files, a cubic box of 11 Å and the stated cutoff. Its error is against PySCF with all electrons, and includes those of its frozen cores, its overlapping spheres, its cutoff and its box, and that of PySCF's basis. The box's reached 3.5% in tests with Cs, at 3 eV. VASP's error is given as a percentage only where the all-electron repulsion is over 3 eV. A null is a run that didn't converge or finish, as VASP's may not where its spheres overlap far.", "values": [{"distance_Å": 1.1, "all_electrons_eV": 170.5, "VASP_eV": {"Y_sv and Hg at 400 eV": 149.3, "Y_sv_GW and Hg_sv_GW at 900 eV": 174.7}, "error_in_%": {"Y_sv and Hg at 400 eV": -12.5, "Y_sv_GW and Hg_sv_GW at 900 eV": 2.4}}, {"distance_Å": 1.2, "all_electrons_eV": 111.7, "VASP_eV": {"Y_sv and Hg at 400 eV": 99.55, "Y_sv_GW and Hg_sv_GW at 900 eV": 114.6}, "error_in_%": {"Y_sv and Hg at 400 eV": -10.9, "Y_sv_GW and Hg_sv_GW at 900 eV": 2.6}}, {"distance_Å": 1.3, "all_electrons_eV": 74.41, "VASP_eV": {"Y_sv and Hg at 400 eV": 70.13, "Y_sv_GW and Hg_sv_GW at 900 eV": 76.04}, "error_in_%": {"Y_sv and Hg at 400 eV": -5.8, "Y_sv_GW and Hg_sv_GW at 900 eV": 2.2}}, {"distance_Å": 1.4, "all_electrons_eV": 50.21, "VASP_eV": {"Y_sv and Hg at 400 eV": 50.95, "Y_sv_GW and Hg_sv_GW at 900 eV": 50.98}, "error_in_%": {"Y_sv and Hg at 400 eV": 1.5, "Y_sv_GW and Hg_sv_GW at 900 eV": 1.5}}, {"distance_Å": 1.5, "all_electrons_eV": 34.24, "VASP_eV": {"Y_sv and Hg at 400 eV": 36.56, "Y_sv_GW and Hg_sv_GW at 900 eV": 34.52}, "error_in_%": {"Y_sv and Hg at 400 eV": 6.8, "Y_sv_GW and Hg_sv_GW at 900 eV": 0.8}}, {"distance_Å": 1.6, "all_electrons_eV": 23.53, "VASP_eV": {"Y_sv and Hg at 400 eV": 25.58, "Y_sv_GW and Hg_sv_GW at 900 eV": 23.61}, "error_in_%": {"Y_sv and Hg at 400 eV": 8.7, "Y_sv_GW and Hg_sv_GW at 900 eV": 0.3}}, {"distance_Å": 1.8, "all_electrons_eV": 11.21, "VASP_eV": {"Y_sv and Hg at 400 eV": 12.0, "Y_sv_GW and Hg_sv_GW at 900 eV": 11.22}, "error_in_%": {"Y_sv and Hg at 400 eV": 7.1, "Y_sv_GW and Hg_sv_GW at 900 eV": 0.1}}, {"distance_Å": 2.0, "all_electrons_eV": 5.221, "VASP_eV": {"Y_sv and Hg at 400 eV": 5.517, "Y_sv_GW and Hg_sv_GW at 900 eV": 5.24}, "error_in_%": {"Y_sv and Hg at 400 eV": 5.7, "Y_sv_GW and Hg_sv_GW at 900 eV": 0.4}}, {"distance_Å": 2.2, "all_electrons_eV": 2.249, "VASP_eV": {"Y_sv and Hg at 400 eV": 2.392, "Y_sv_GW and Hg_sv_GW at 900 eV": 2.274}}, {"distance_Å": 2.4, "all_electrons_eV": 0.782, "VASP_eV": {"Y_sv and Hg at 400 eV": 0.861, "Y_sv_GW and Hg_sv_GW at 900 eV": 0.814}}]}, "notes_on_the_results": {"doubts": ["At 2.2, 2.6 Å a coupled-cluster amplitude is over 0.25, so one determinant describes the pair poorly, and MP2 and CCSD(T) are less sure there."]}, "run_times": ["a free atom's levels in PySCF, in r²SCAN and then Hartree–Fock, to choose its frozen core, 2 runs (1 atoms): 4 to 8 s each on 16 vCPUs (AMD EPYC).", "all-electron runs of a free atom in PySCF: a search of its configurations in r²SCAN, and then LDA, PBE0, ωB97M-V, Hartree–Fock, MP2 and CCSD(T), 2 runs (1 atoms): 48 to 127 s each on 16 vCPUs (Intel Xeon).", "all-electron runs of the pair at each distance in PySCF: a search of its configurations in r²SCAN, and then LDA, PBE0, ωB97M-V, Hartree–Fock, MP2 and CCSD(T) (2 atoms): 14,465 s on 32 vCPUs (AMD EPYC).", "a search of the pair's configurations, in all-electron Hartree–Fock in PySCF (2 atoms): 10,088 s on 32 vCPUs (AMD EPYC).", "all-electron runs of a free atom in PySCF, from each high-spin filling of its s and d orbitals: r²SCAN, LDA, PBE0, ωB97M-V, Hartree–Fock, MP2 and CCSD(T) (1 atoms): 89 s on 16 vCPUs (AMD EPYC).", "all-electron r²SCAN single points without spin in PySCF, of the pair and its atoms (2 atoms): 391 s on 16 vCPUs (AMD EPYC)."]}